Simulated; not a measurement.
{"formula": "Li2W2O7", "space_group": "P-1", "property": "vacancy", "of": {"defect": "O vacancy", "site": ["O", "2i", 0.1801, 0.9144, 0.5749], "charge": 0}, "method": {"name": "r²SCAN supercell, relaxed in a fixed cell", "program": "dft", "known_error": "In 25 pure metals the vacancy's energy was 0.3 eV from the measured one on average and up to 1.1 eV off, and O's in twelve oxides 0.8 eV and up to 1.9; no alloy or metallic compound was checked, and of magnetic compounds only two oxides, whose O vacancies were 0.3 and 0.9 eV too high."}, "notes": ["It is in a supercell of 110 atoms that repeats every 10.8 Å.", "In the compound the chemical potential of O is at most its element's, and wherever it is lower, the vacancy costs less by as much.", "Only the neutral defect was calculated, though in a crystal with a gap a charged one may cost less.", "An element's sites are numbered in the order in which the structure lists them.", "The values leave out spin–orbit coupling.", "The remaining notes are on the crystal's structure and ground state.", "In a wide-gap oxide of Ti, V, Nb, Ta, Mo or W, the gap in r²SCAN is typically 0 to 15% below the measured edge of absorption, by our tests."], "structure": {"cell": {"a": 5.06, "b": 7.05, "c": 8.33, "alpha": 69.66, "beta": 77.45, "gamma": 84.83}, "sites": [["Li", "2i", 0.1409, 0.5024, 0.2667], ["Li", "2i", 0.3094, 0.2393, 0.9046], ["W", "2i", 0.1873, 0.9508, 0.3354], ["W", "2i", 0.3017, 0.7465, 0.822], ["O", "2i", 0.0497, 0.1065, 0.1323], ["O", "2i", 0.0798, 0.7119, 0.3679], ["O", "2i", 0.1789, 0.5216, 0.8201], ["O", "2i", 0.1801, 0.9144, 0.5749], ["O", "2i", 0.353, 0.2523, 0.2999], ["O", "2i", 0.3554, 0.6868, 0.0362], ["O", "2i", 0.4608, 0.0622, 0.766]], "relaxed_in": "r²SCAN", "starting_structure": "a measured one from the Crystallography Open Database"}, "values": {"formation_energy_with_its_atom_put_in_its_element_eV": 5.05, "the_same_with_no_atom_moved_eV": 5.36, "element_as": "O₂ molecules", "change_of_net_moment_muB": 0.0}, "ground_state": {"method": "r²SCAN", "program": "dft", "energy_above_hull_meV_per_atom": 0, "magnetic_order": "none"}, "notes_on_the_results": {"notes": ["Of the sites that DFT relaxed, the cheapest is O4.", "Relaxing moves the nearest atoms: 3 W by between 0.06 Å inwards and 0.05 Å outwards. The distances that shorten by 0.4 Å or more, to under 3.6 Å, are 1 Li–O from 2.90 to 2.07 Å, 1 Li–W from 3.89 to 3.36 Å, 1 Li–Li from 3.83 to 3.28 Å and 1 O–O from 3.66 to 3.26 Å.", "The crystal's gap in r²SCAN is 4.06 eV, and the vacancy leaves 2.0 electrons in it, about 2.2 eV above the valence band.", "A learned potential (PET-OMat) gave DFT its first guesses. It also pushed the atoms around this vacancy to look for other minima, and the lowest that it reached in that way led DFT to the same energy as another starting structure. From the undistorted crystal, DFT reached the same energy. Also relaxed: O1, 0.05 eV higher (its largest move is O's 0.37 Å and its highest filled level lies about 2.0 eV above the valence band); O2 from its first guess, 0.10 eV higher (its largest move is O's 1.42 Å, its shortest new contact is Li–O at 2.21 Å and its highest filled level lies about 2.3 eV above the valence band); O7, 0.10 eV higher (its largest move is O's 1.55 Å, its shortest new contact is Li–O at 1.97 Å and its highest filled level lies about 2.3 eV above the valence band); O5, 0.20 eV higher; O6 from its first guess, 0.34 eV higher; O6 from the undistorted crystal, 0.39 eV higher; O2 from the undistorted crystal, 0.95 eV higher; O3 from the undistorted crystal, 0.97 eV higher; O3 from its first guess, 1.15 eV higher."]}, "run_times": {"this_property": ["The learned potential PET-OMat, relaxations of a supercell with a vacancy (109 atoms, 7 defect positions): 13 min on 16 vCPUs (AMD EPYC).", "r²SCAN relaxation in a fixed cell, 19 runs (8 k-points): from 59 s (110 atoms, 6 steps) to 2.0 min (109 atoms, 14 steps) on 16 vCPUs (AMD EPYC), summing to 27 min.", "r²SCAN single point, 47 runs (109 atoms): from 26 s (8 k-points) to 2.9 min (8 k-points, spin-polarised) on 16 vCPUs (AMD EPYC), summing to 48 min.", "r²SCAN single point, 2 runs (22 atoms): 9 s (40 k-points) and 23 s (90 k-points) on 4 vCPUs.", "Together these used 24 vCPU-hours.", "Its runs, timed or not, include those on the perfect crystal, but not any shared ones behind its element's energy."]}}